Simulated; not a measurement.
{"formula": "KGdCuO3", "space_group": "C2/m", "property": "relaxed structure and formation energy", "method": {"name": "r²SCAN+U (U = 3 eV on Cu)", "program": "dft", "known_error": "On oxides, oxysalts and halides of mono- and divalent Cu in our tests, each left out of the fit of its elements' energies, it missed measured formation enthalpies by 0.02 eV per atom on average. Its competing phases and elements may have used any of our builds. Put on one zero, their energies agreed within 0.13 meV per atom in nine of ten, but about one magnetic run in fifty ended in another state."}, "notes": ["A learned potential took the relaxation's first steps, and DFT finished it. No distortion of lower symmetry was looked for, except any that an order of spins or orbitals brings, so the crystal may be unstable against one.", "The hull is built from a list of measured and predicted phases of these elements, in the same method. Most of those were relaxed by a learned potential and then loosely by DFT, which in a few left the potential's cell as it was.", "The energies of the metals with a U, and of O₂, F₂ and Cl₂, each have a shift that is fitted to measured formation enthalpies.", "A label such as O1 counts that element's sites, in the structure's order.", "The formation energy is relative to bcc K, ferromagnetic hcp Gd, Cu's fitted energy and O₂'s fitted energy.", "Our list of phases has no other structure of this formula, so none was compared.", "Its gap is called direct or indirect in the zone of the magnetic cell, which is twice as large as the crystal's primitive cell and folds its bands.", "In our tests on ten oxides and oxychlorides of divalent Cu, the gap in r²SCAN with a U missed measured ones by 0.4 eV on average, and was from 1.0 too narrow to 0.4 too wide.", "r²SCAN+U can choose the wrong magnetic order, or give one to a crystal that really has none."], "caution": "Some of these results are doubtful; see the notes after them.", "structure": {"cell": {"a": 12.881, "b": 3.83, "c": 7.236, "beta": 104.5}, "sites": [["K", "4i", 0.1441, 0, 0.0633], ["Gd", "4i", 0.1503, 0, 0.5769], ["Cu", "4i", 0.4923, 0, 0.7148], ["O", "4i", 0.0074, 0, 0.3012], ["O", "4i", 0.3338, 0, 0.6323], ["O", "4i", 0.3525, 0, 0.231]], "relaxed_in": "r²SCAN+U (U = 3 eV on Cu)", "before_relaxation": {"source": "a calculated one, made by putting other elements into a structure from the Materials Project or the Crystallography Open Database and relaxing it with the learned potential PET-OMat", "space_group": "C2/m", "cell": {"a": 12.862, "b": 3.874, "c": 7.406, "beta": 104.69}, "sites": [["K", "4i", 0.1431, 0, 0.0623], ["Gd", "4i", 0.15, 0, 0.5757], ["Cu", "4i", 0.4928, 0, 0.707], ["O", "4i", 0.0072, 0, 0.303], ["O", "4i", 0.3345, 0, 0.6286], ["O", "4i", 0.3517, 0, 0.2337]]}}, "values": {"formation_energy_eV_per_atom": -2.281, "energy_above_hull_meV_per_atom": 0, "band_gap_eV": 1.89, "gap_is_direct": false, "least_direct_gap_eV": 1.9, "density_g_per_cm3": 5.92, "volume_Å3_per_atom": 14.4, "magnetic_order": "antiferromagnetic", "kind_of_order_is_decided_in_this_method": true, "net_moment_μB_per_formula_unit": 0.0, "dimensions_of_bonding": 3, "is_polar": false, "nearest_neighbours_Å": {"Cu–O": 1.92, "Gd–O": 2.3, "K–O": 2.65}, "neighbours": {"K": "7 O at 2.65 to 2.88 Å", "Gd": "7 O at 2.30 to 2.48 Å", "Cu": "4 O (2 at 1.92, 1 at 1.94 and 1 at 1.98 Å) [CuO₄ square]", "O1": "2 Cu at 1.92 Å (173° apart), 2 Gd at 2.35 and 2.41 Å and 2 K at 2.75 and 2.86 Å", "O2": "1 Cu at 1.98 Å, 3 Gd (1 at 2.30 and 2 at 2.48 Å) and 2 K at 2.88 Å", "O3": "1 Cu at 1.94 Å, 2 Gd at 2.37 Å and 3 K (1 at 2.65 and 2 at 2.87 Å)"}, "shortest_distances_of_other_pairs_Å": {"Gd–Cu": 3.09, "Cu–Cu": 3.16, "K–Cu": 3.28, "K–Gd": 3.54, "K–K": 3.59, "Gd–Gd": 3.6}, "lowest_mixture_of_other_formulas": [{"formula": "KGdO2", "space_group": "R-3m", "share_of_atoms": 0.667, "formation_energy_eV_per_atom": -2.991, "structure_is_from": "the Materials Project"}, {"formula": "CuO", "space_group": "C2/c", "share_of_atoms": 0.333, "formation_energy_eV_per_atom": -0.813, "structure_is_from": "the Materials Project"}], "energy_above_that_mixture_meV_per_atom": -16}, "notes_on_the_results": {"notes": ["Through its 7 O, Gd shares edges with 5 Gd and 4 Cu, and a corner with 1 Cu. Through its 4 O, Cu shares edges with 4 Gd, and corners with 1 Gd and 2 Cu (Cu–O–Cu 173°). That count leaves out K.", "The relaxed crystal is itself among the listed phases, one from our own calculations.", "Occupations of the d shells' natural orbitals, out of 1 for each spin, with U = 3 eV on Cu: Cu, majority 1.00 × 3, 0.97 × 2 and minority 1.00 × 3, 0.96, 0.48.", "The electrons with a U may settle in several states, and this is the lowest that a search found in this cell."]}, "run_times": {"relaxation_and_ground_state": ["r²SCAN+U single point, 2 runs (12 atoms, 60 k-points, spin-polarised): 22 to 24 s each on 4 vCPUs (Intel Xeon Platinum 8488C).", "r²SCAN+U single point (12 atoms, 540 k-points, spin-polarised): 19 s on 16 vCPUs (AMD EPYC).", "r²SCAN+U search for the lowest filling of the orbitals, 2 runs (spin-polarised, light settings): 44 s (24 atoms, 12 k-points) and 59 s (12 atoms, 16 k-points) on 4 vCPUs (Intel Xeon).", "r²SCAN+U relaxation, 2 runs (12 atoms, spin-polarised): 5 s (225 k-points, 6 steps) and 7 s (540 k-points, 7 steps) on one H100 GPU.", "r²SCAN+U single point, 30 runs (spin-polarised): from 7 s (24 atoms, 18 k-points, light settings) to 63 s (24 atoms, 96 k-points, light settings) on 16 vCPUs, summing to 13 min.", "r²SCAN+U relaxation (24 atoms, 36 k-points, spin-polarised, 6 steps): 61 s on 16 vCPUs (Intel Xeon).", "r²SCAN+U relaxation (24 atoms, 36 k-points, spin-polarised, 8 steps): 14 min on 16 vCPUs (Intel Xeon).", "r²SCAN+U single point, 2 runs (24 atoms, 120 k-points, spin-polarised): 6.1 to 6.8 min each on 32 vCPUs (Intel Xeon).", "r²SCAN+U single point with band energies, 3 runs (24 atoms, 120 k-points, spin-polarised): from 85 s (bands at 118 k-points) to 2.2 min (bands at 84 k-points) on 16 vCPUs (Intel Xeon), summing to 5.0 min.", "Together these used 16 vCPU-hours and 12 s of an H100."]}}